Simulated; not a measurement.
{"material": "amorphous SiO₂/largely crystalline HfO₂ with an oxide layer of 50% B and 50% Sc", "family": "dipole layers between amorphous silica and largely crystalline hafnia", "design": {"dopant": "B", "codopant": "Sc", "share": 50}, "added_cations_1e14_per_cm2": {"B": 3.63, "Sc": 3.63}, "method": "Learned potentials made this structure. NEP89 quenched the two films, and PET-MAD relaxed them, and then, with every mass set to 25 u, melted the middle of the stack at 5000 K, held it at 3200 K for 4.5 ps, cooled it to 1400 K in 9 ps and then to 100 K, and relaxed it. r²SCAN at 500 eV (PAW, Γ point, dipole correction) then relaxed it for up to 12 steps, towards 0.12 eV/Å. Atoms tagged 0 stayed where the potentials put them, and those tagged 2 moved as one body. The undoped stacks' and crystalline oxides' values were calculated beforehand in the DFT code, with the same PAW files. A threshold shift is the vacuum step of a blank, which is the same stack with a layer of HfO₂, less this stack's.", "check_against_measurements": "This method missed its check: for six elements, differences between mean shifts were 0.32 V off, where 0.25 was allowed and predicting no change gives 0.44. That supports a large change's direction, and not its size. The other quantities are unchecked. No measured shift was compared for B. Measured with Sc alone, in other stacks: −0.05 V for a whole film of its oxide, with fixed charge taken out (Adachi et al., ECS Transactions 11(4), 157, 2007).", "limits": "There is no silicon channel, gate metal or fixed charge, and the layer was put at the interface by hand. The potentials have no explicit long-range electrostatics. PET-MAD's energies favour large dipoles more than r²SCAN's do, so it probably exaggerates differences between layers. The slab's free faces can set its gap. The melt's height is fixed by an assumed volume for each oxide, which the added thickness mostly repeats.", "note": "This is one small glass. Its step scatters from glass to glass by 0.6 to 1.2 V, depending on the layer, so only the mean of many is a prediction. A state's shares are as the DFT code divides it among the atoms, and another division would give other shares.", "zero_of_the_shifts": "The blank only adds HfO₂ to HfO₂, which should shift nothing, yet its vacuum step lies 0.26 ± 0.05 V from that of the stack with no layer, for an unknown cause. So the zero of these shifts is unsure by about that much, and those from the blank were mostly more negative than the measured ones. This layer's mean shift is negative from the blank and positive from the stack with no layer, so the calculation doesn't show which way it moves a threshold.", "threshold_shift_of_all_cells_V": {"mean": -0.208, "standard_error": 0.075, "cells": 126, "mean_from_the_stack_with_no_layer": 0.061}, "r2SCAN": {"vacuum_step_hafnia_less_silica_eV": -2.803, "slab_gap_eV": 3.353, "highest_filled_state_shares": {"O": 0.94, "Si": 0.01, "Hf": 0.02, "B": 0.02, "Sc": 0.02}, "lowest_empty_state_shares": {"O": 0.38, "Si": 0.0, "Hf": 0.54, "B": 0.0, "Sc": 0.08}, "threshold_shift_V": 1.513, "largest_force_left_eV_per_angstrom": 0.118, "dopants": {"B": {"effective_coordination_number": 2.97, "oxygen_bond_angstrom": 1.371, "share_of_its_oxygens_on_Si": 0.27, "share_of_its_oxygens_on_Hf": 0.45}, "Sc": {"effective_coordination_number": 4.78, "oxygen_bond_angstrom": 2.073, "share_of_its_oxygens_on_Si": 0.1, "share_of_its_oxygens_on_Hf": 0.85}}, "Si_O_Si_bridges": 44, "oxygens_on_one_Si": 8, "O_O_bonds": 0}, "structure_from_the_learned_potentials": {"cell_angstrom": [10.5, 10.5, 29.0], "elements": "O O O Si O Si Si Si Si O O O Si O O Si O O Si O Si O O Si O Si O Si O Si O O O O O Si O O Si O Si O O O O O O Si O O O O O O O Si O Si Si Si Si O Si O O O O O Si O O O O Hf O Hf Hf O O O O O O O O O Hf Hf O O O Hf O Hf O O O O Hf O Hf O O O Hf O Hf Hf O O O O Hf Hf Hf O Hf Hf O Hf O O O Hf Hf Hf O O O Hf O Hf O O O O O O O O Hf O O O O B O O O B O Sc O O Sc B Sc O Sc B O O O O", "tags": "10100111100101111100001100001000111111010101001000010001111010110101010022122122122221112121112222212211211121221221111211112212122111212111122211111111111111111111", "positions_angstrom": [[3.562, 3.537, 10.372], [8.64, 5.703, 7.667], [2.197, 9.955, 9.526], [5.654, 4.928, 6.857], [6.681, 10.021, 8.967], [5.947, 0.931, 9.259], [7.451, 4.65, 11.401], [4.372, 4.872, 10.829], [2.085, 3.443, 9.687], [6.353, 4.644, 8.304], [8.553, 8.902, 7.549], [9.25, 5.419, 16.537], [1.719, 0.686, 8.648], [8.587, 0.832, 12.084], [0.489, 10.39, 11.897], [9.456, 10.098, 11.526], [4.551, 0.62, 10.025], [7.561, 1.022, 15.93], [2.967, 1.622, 6.079], [2.766, 3.223, 5.768], [8.082, 9.222, 9.046], [2.188, 3.916, 8.137], [7.912, 7.805, 9.872], [2.565, 6.609, 15.632], [8.873, 7.211, 5.52], [7.969, 4.474, 8.514], [9.904, 9.843, 5.508], [2.728, 4.519, 6.722], [10.058, 6.576, 10.988], [0.227, 0.651, 6.049], [0.451, 7.987, 6.89], [4.494, 1.259, 5.586], [7.689, 8.002, 14.916], [9.213, 10.044, 9.897], [8.354, 4.506, 10.047], [3.313, 7.304, 9.575], [1.482, 1.94, 9.696], [5.902, 4.498, 11.049], [8.563, 2.838, 6.126], [3.08, 10.094, 12.025], [8.208, 5.837, 6.096], [6.888, 1.822, 10.24], [2.876, 1.287, 7.673], [6.076, 1.284, 12.654], [8.455, 3.114, 7.74], [5.592, 3.574, 5.992], [9.718, 0.112, 15.526], [9.53, 8.482, 6.336], [0.432, 0.506, 7.665], [6.58, 5.996, 6.049], [1.726, 0.815, 5.387], [4.226, 5.976, 9.644], [4.114, 5.325, 6.983], [0.811, 6.047, 8.676], [7.326, 1.817, 5.711], [0.864, 6.031, 10.274], [2.073, 7.062, 10.614], [3.531, 9.955, 10.485], [8.643, 7.305, 11.255], [1.43, 6.865, 7.424], [7.347, 1.812, 11.815], [1.761, 5.754, 6.273], [1.721, 10.192, 12.949], [1.159, 4.458, 10.578], [8.563, 4.352, 5.44], [4.493, 7.907, 18.582], [5.712, 1.647, 7.824], [4.203, 8.529, 10.134], [5.797, 2.002, 6.254], [8.94, 8.655, 12.104], [2.737, 7.598, 8.054], [9.898, 2.016, 5.745], [8.185, 3.035, 21.8], [9.659, 10.034, 23.184], [6.856, 8.394, 19.972], [9.661, 3.034, 23.184], [1.822, 8.284, 22.081], [6.938, 1.324, 19.981], [0.455, 4.782, 23.552], [2.935, 6.534, 21.797], [1.322, 0.001, 17.625], [5.656, 6.536, 21.603], [8.514, 1.285, 23.613], [3.262, 4.784, 23.611], [8.183, 6.537, 21.801], [1.867, 2.895, 16.339], [4.656, 4.522, 17.311], [0.874, 9.555, 15.727], [0.454, 8.285, 23.555], [1.169, 5.838, 15.501], [5.655, 10.034, 21.603], [5.757, 1.505, 16.513], [1.396, 3.519, 18.74], [0.531, 9.945, 19.43], [0.408, 3.033, 21.596], [5.703, 1.284, 23.56], [2.937, 3.034, 21.796], [8.514, 8.286, 23.613], [4.409, 3.033, 23.187], [4.136, 2.728, 18.553], [7.072, 1.285, 22.088], [3.261, 1.285, 23.61], [6.18, 5.749, 17.396], [5.018, 0.883, 14.682], [7.074, 4.785, 22.087], [1.686, 8.248, 19.919], [6.048, 6.625, 19.29], [10.216, 2.782, 19.526], [0.406, 10.033, 21.598], [8.167, 6.647, 18.572], [0.406, 6.535, 21.598], [8.515, 4.787, 23.612], [4.415, 9.229, 17.064], [7.07, 8.286, 22.09], [1.824, 4.782, 22.081], [1.558, 1.248, 19.903], [9.917, 6.657, 19.637], [2.372, 1.803, 17.96], [9.59, 3.183, 17.667], [4.406, 10.034, 23.188], [9.465, 8.682, 19.557], [10.452, 8.117, 16.552], [1.936, 0.873, 14.053], [5.832, 2.897, 19.588], [1.823, 1.285, 22.08], [9.659, 6.535, 23.184], [5.913, 10.449, 17.94], [5.703, 4.784, 23.557], [0.885, 6.091, 18.434], [4.406, 6.533, 23.187], [5.658, 3.033, 21.602], [7.71, 10.039, 19.099], [9.446, 0.823, 19.386], [4.718, 3.191, 15.861], [3.261, 8.284, 23.609], [4.276, 5.382, 19.279], [0.454, 1.285, 23.552], [3.717, 0.658, 16.844], [6.786, 4.687, 19.929], [3.506, 6.3, 14.363], [0.594, 4.567, 16.963], [2.934, 10.034, 21.797], [8.183, 10.035, 21.8], [5.702, 8.284, 23.562], [5.572, 8.674, 15.678], [6.608, 8.768, 14.751], [8.326, 9.66, 17.225], [2.716, 8.166, 16.24], [6.489, 9.711, 13.737], [8.55, 0.116, 16.192], [3.868, 5.562, 12.193], [8.673, 7.414, 16.493], [7.784, 3.323, 12.273], [1.371, 8.926, 13.895], [2.829, 6.758, 18.865], [3.447, 5.236, 13.447], [8.098, 4.605, 17.937], [3.168, 5.791, 16.972], [3.14, 2.331, 14.723], [5.858, 0.425, 13.698], [6.576, 3.116, 17.72], [9.444, 4.665, 19.792], [3.048, 3.99, 13.759], [7.756, 6.137, 11.989]]}, "structure_after_r2SCAN": {"cell_angstrom": [10.5, 10.5, 29.0], "elements": "O O O Si O Si Si Si Si O O O Si O O Si O O Si O Si O O Si O Si O Si O Si O O O O O Si O O Si O Si O O O O O O Si O O O O O O O Si O Si Si Si Si O Si O O O O O Si O O O O Hf O Hf Hf O O O O O O O O O Hf Hf O O O Hf O Hf O O O O Hf O Hf O O O Hf O Hf Hf O O O O Hf Hf Hf O Hf Hf O Hf O O O Hf Hf Hf O O O Hf O Hf O O O O O O O O Hf O O O O B O O O B O Sc O O Sc B Sc O Sc B O O O O", "tags": "10100111100101111100001100001000111111010101001000010001111010110101010022122122122221112121112222212211211121221221111211112212122111212111122211111111111111111111", "positions_angstrom": [[3.567, 3.511, 10.359], [8.64, 5.703, 7.667], [2.189, 9.952, 9.53], [5.654, 4.928, 6.857], [6.681, 10.021, 8.967], [5.935, 0.925, 9.254], [7.444, 4.65, 11.398], [4.36, 4.852, 10.817], [2.083, 3.438, 9.678], [6.353, 4.644, 8.304], [8.553, 8.902, 7.549], [9.042, 5.408, 16.477], [1.719, 0.686, 8.648], [8.527, 0.813, 12.097], [0.442, 10.385, 11.9], [9.407, 10.093, 11.527], [4.546, 0.602, 10.041], [7.392, 1.001, 15.89], [2.967, 1.622, 6.079], [2.766, 3.223, 5.768], [8.082, 9.222, 9.046], [2.188, 3.916, 8.137], [7.909, 7.805, 9.871], [2.336, 6.57, 15.548], [8.873, 7.211, 5.52], [7.969, 4.474, 8.514], [9.904, 9.843, 5.508], [2.728, 4.519, 6.722], [10.053, 6.58, 10.988], [0.227, 0.651, 6.049], [0.451, 7.987, 6.89], [4.494, 1.259, 5.586], [7.485, 7.976, 14.85], [9.201, 10.048, 9.902], [8.351, 4.505, 10.051], [3.301, 7.3, 9.576], [1.476, 1.936, 9.7], [5.895, 4.509, 11.053], [8.563, 2.838, 6.126], [3.032, 10.079, 12.041], [8.208, 5.837, 6.096], [6.863, 1.826, 10.241], [2.876, 1.287, 7.673], [6.024, 1.337, 12.662], [8.455, 3.114, 7.74], [5.592, 3.574, 5.992], [9.534, 0.07, 15.444], [9.53, 8.482, 6.336], [0.432, 0.506, 7.665], [6.58, 5.996, 6.049], [1.726, 0.815, 5.387], [4.203, 5.966, 9.651], [4.114, 5.325, 6.983], [0.811, 6.047, 8.676], [7.326, 1.817, 5.711], [0.858, 6.03, 10.272], [2.061, 7.067, 10.618], [3.515, 9.946, 10.495], [8.634, 7.3, 11.251], [1.43, 6.865, 7.424], [7.311, 1.82, 11.811], [1.761, 5.754, 6.273], [1.654, 10.092, 12.938], [1.168, 4.461, 10.579], [8.563, 4.352, 5.44], [4.289, 7.896, 18.477], [5.712, 1.647, 7.824], [4.185, 8.516, 10.164], [5.797, 2.002, 6.254], [8.908, 8.65, 12.112], [2.737, 7.598, 8.054], [9.898, 2.016, 5.745], [7.946, 3.007, 21.725], [9.42, 10.006, 23.11], [6.628, 8.37, 19.897], [9.422, 3.006, 23.11], [1.583, 8.256, 22.006], [6.717, 1.292, 19.915], [0.216, 4.754, 23.477], [2.696, 6.506, 21.722], [1.141, -0.031, 17.549], [5.417, 6.508, 21.528], [8.275, 1.258, 23.538], [3.024, 4.756, 23.536], [7.944, 6.51, 21.726], [1.671, 2.87, 16.273], [4.402, 4.493, 17.252], [0.712, 9.542, 15.637], [0.215, 8.257, 23.48], [0.927, 5.831, 15.404], [5.416, 10.007, 21.529], [5.58, 1.48, 16.438], [1.167, 3.491, 18.667], [0.309, 9.92, 19.34], [0.169, 3.006, 21.522], [5.464, 1.256, 23.485], [2.698, 3.007, 21.721], [8.275, 8.259, 23.538], [4.17, 3.005, 23.112], [3.91, 2.711, 18.512], [6.833, 1.258, 22.014], [3.022, 1.257, 23.535], [5.935, 5.705, 17.328], [4.862, 0.859, 14.615], [6.834, 4.757, 22.012], [1.467, 8.234, 19.84], [5.816, 6.61, 19.202], [9.988, 2.766, 19.438], [0.167, 10.005, 21.523], [7.933, 6.629, 18.484], [0.167, 6.507, 21.523], [8.276, 4.759, 23.537], [4.21, 9.218, 16.962], [6.831, 8.258, 22.015], [1.585, 4.755, 22.006], [1.343, 1.213, 19.831], [9.672, 6.629, 19.57], [2.163, 1.779, 17.886], [9.363, 3.166, 17.594], [4.167, 10.006, 23.113], [9.244, 8.653, 19.505], [10.284, 8.118, 16.5], [1.802, 0.703, 14.14], [5.617, 2.866, 19.511], [1.584, 1.257, 22.006], [9.42, 6.507, 23.109], [5.722, 10.416, 17.853], [5.464, 4.756, 23.482], [0.641, 6.061, 18.375], [4.167, 6.505, 23.112], [5.419, 3.006, 21.528], [7.497, 10.012, 19.024], [9.231, 0.797, 19.3], [4.494, 3.156, 15.818], [3.022, 8.256, 23.534], [4.018, 5.392, 19.197], [0.215, 1.257, 23.477], [3.531, 0.656, 16.782], [6.541, 4.667, 19.86], [3.326, 6.228, 14.332], [0.379, 4.552, 16.874], [2.695, 10.007, 21.722], [7.944, 10.008, 21.726], [5.463, 8.256, 23.487], [5.359, 8.656, 15.58], [6.411, 8.745, 14.664], [8.15, 9.626, 17.163], [2.519, 8.107, 16.202], [6.319, 9.693, 13.655], [8.374, 0.081, 16.128], [3.826, 5.501, 12.193], [8.508, 7.405, 16.411], [7.768, 3.322, 12.275], [1.262, 8.8, 13.838], [2.592, 6.772, 18.744], [3.303, 5.172, 13.401], [7.862, 4.592, 17.843], [2.887, 5.724, 16.9], [2.962, 2.29, 14.666], [5.733, 0.429, 13.637], [6.35, 3.088, 17.659], [9.202, 4.637, 19.726], [2.85, 3.934, 13.688], [7.756, 6.133, 11.993]]}, "run_times": ["melt and quench of 2 cells with the learned potential PET-MAD, 64 runs (164 atoms): 2,344 to 6,112 s each on 4 vCPUs (AMD EPYC, Intel Xeon).", "r²SCAN relaxation, 128 runs (164 atoms): 100 to 1,274 s each on 16 vCPUs (AMD EPYC, Intel Xeon).", "HSE06 single point, 4 runs (164 atoms): 484 to 896 s each on 16 vCPUs (AMD EPYC, Intel Xeon)."]}